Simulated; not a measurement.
{"formula": "Y3Pt4In7", "space_group": "C2/m", "property": "electric field gradients and quadrupole couplings", "method": {"name": "r²SCAN", "program": "dft", "known_error": "These runs use's own PAW data, which differ from the ground state's."}, "notes": ["The gradients are for atoms at rest. Vzz is the tensor's principal value of largest size. A coupling is the size of eQVzz/h, for the isotope's tabulated quadrupole moment Q (Stone, IAEA, INDC(NDS)-0833, 2021). A site's number counts its element's sites in the structure's order.", "Spin–orbit coupling is left out, which can move the gradients at and beside Pt and In. In our tests it moved some heavy elements' by next to nothing, and Bi's in Bi₂Se₃ by over half."], "caution": "Some of these results are doubtful; see the notes after them.", "structure": {"cell": {"a": 16.67, "b": 4.379, "c": 10.26, "beta": 125.3}, "sites": [["Y", "2a", 0, 0, 0], ["Y", "4i", 0.3034, 0, 0.2926], ["Pt", "4i", 0.1176, 0, 0.8326], ["Pt", "4i", 0.339, 0, 0.7365], ["In", "2c", 0, 0, 0.5], ["In", "4i", 0.1631, 0, 0.4287], ["In", "4i", 0.3185, 0, 0.9751], ["In", "4i", 0.4915, 0, 0.7076]], "relaxed_in": "r²SCAN", "starting_structure": "a calculated one from the Alexandria database"}, "values": {"sites": {"Y1": {"Vzz_1e21_V_per_m2": 2.54, "asymmetry": 0.58}, "Y2": {"Vzz_1e21_V_per_m2": 7.66, "asymmetry": 0.36}, "Pt1": {"Vzz_1e21_V_per_m2": -7.35, "asymmetry": 0.79, "Vzz_axis": "along b"}, "Pt2": {"Vzz_1e21_V_per_m2": 6.09, "asymmetry": 0.79, "Vzz_axis": "towards a neighbouring In"}, "In1": {"Vzz_1e21_V_per_m2": -13.6, "asymmetry": 0.07, "isotope": "115In", "quadrupole_coupling_size_MHz": 255, "highest_NQR_line_MHz": 42.4}, "In2": {"Vzz_1e21_V_per_m2": 14.3, "asymmetry": 0.56, "isotope": "115In", "quadrupole_coupling_size_MHz": 266, "highest_NQR_line_MHz": 43.2}, "In3": {"Vzz_1e21_V_per_m2": 7.06, "asymmetry": 0.66, "isotope": "115In", "quadrupole_coupling_size_MHz": 132, "highest_NQR_line_MHz": 21.2}, "In4": {"Vzz_1e21_V_per_m2": 9.44, "asymmetry": 0.83, "isotope": "115In", "quadrupole_coupling_size_MHz": 176, "highest_NQR_line_MHz": 27.7}}}, "ground_state": {"method": "r²SCAN", "program": "dft", "energy_above_hull_meV_per_atom": 57, "magnetic_order": "none"}, "notes_on_the_results": {"notes": ["By Löwdin's projections in the DFT code, Pt1's d orbitals hold 9.10 electrons, and dxy + dx²−y² − (dxz + dyz)/2 − dz² is +0.02, with z along the axis of Vzz; Pt2's d orbitals hold 9.09 electrons, and dxy + dx²−y² − (dxz + dyz)/2 − dz² is −0.03, with z along the axis of Vzz. These counts move charge from anions to cations, so they compare only between sites with like neighbours, and to about 0.03 electron. A positive imbalance makes Vzz more positive, but uneven p orbitals, which aren't counted, often outweigh it.", "The gradient at Pt1 and Pt2 is what is left of large parts that cancel.", "At Y1, Y2, In1, In2, In3 and In4, a coarser mesh of k-points may change the gradient by up to a quarter, or by 0.04 × 10²¹ V/m² where it is small.", "We haven't compared a gradient at Pt1 and Pt2 with measurement, so the known error doesn't cover it.", "Where the asymmetry is near 1, Vzz's sign and axis say little."]}, "run_times": {"this_property": ["r²SCAN single point with electric field gradients (14 atoms, 675 k-points): 76 s on 16 vCPUs (Intel Xeon).", "r²SCAN single point with electric field gradients on a coarser k-mesh as a check (14 atoms, 288 k-points): 58 s on 4 vCPUs (Intel Xeon).", "r²SCAN single point (14 atoms, 288 k-points): 30 s on 16 vCPUs (Intel Xeon).", "Together these used 32 vCPU-minutes."]}}